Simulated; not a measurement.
{"formula": "C10H5Cl4NS2", "space_group": "P2_1", "property": "band gap", "method": {"name": "HSE06, without phonons or spin–orbit coupling, but for the values that name the coupling", "program": "dft", "known_error": ""}, "notes": ["HSE06's band edges were sought on its k-mesh, at points where the ground state's bands lie at or near their edges, and where its own levels pointed to a narrower gap. So a place that symmetry doesn't fix is usually taken from those bands, and is only rough.", "Coordinates of k are in the reciprocal axes of the conventional cell."], "values": {"band_gap_eV": 3.53, "gap_type": "indirect", "valence_top_at": "zone-boundary point k = (0.5, 0, 0)", "conduction_bottom_at": "near k = (0.5, 0.42, 0)", "least_direct_gap_eV": 3.64, "least_direct_gap_at": "near k = (0.51, 0.31, −0.04)", "band_gap_with_spin_orbit_eV": 3.53}, "structure": {"cell": {"a": 10.168, "b": 6.011, "c": 10.559, "beta": 101.89}, "sites": [["C", "2a", 0.0636, 0, 0.37], ["C", "2a", 0.0686, 0.491, 0.7166], ["C", "2a", 0.1179, 0.8149, 0.4427], ["C", "2a", 0.1382, 0.1972, 0.382], ["C", "2a", 0.1472, 0.3028, 0.7471], ["C", "2a", 0.2407, 0.6408, 0.8502], ["C", "2a", 0.2431, 0.8255, 0.5247], ["C", "2a", 0.2631, 0.2104, 0.4643], ["C", "2a", 0.2585, 0.8753, 0.0779], ["C", "2a", 0.3146, 0.0237, 0.535], ["H", "2a", 0.0617, 0.6609, 0.4369], ["H", "2a", 0.0974, 0.3397, 0.3242], ["H", "2a", 0.1261, 0.133, 0.7154], ["H", "2a", 0.2844, 0.6825, 0.5817], ["H", "2a", 0.3215, 0.362, 0.4719], ["N", "2a", 0.1238, 0.6818, 0.7754], ["S", "2a", 0.2915, 0.3669, 0.8523], ["S", "2a", 0.3453, 0.8351, 0.9437], ["Cl", "2a", 0.1003, 1.009, 0.0304], ["Cl", "2a", 0.2328, 0.618, 0.1538], ["Cl", "2a", 0.3695, 0.0494, 0.1871], ["Cl", "2a", 0.47, 0.0395, 0.6399]], "relaxed_in": "r²SCAN+rVV10", "starting_structure": "a measured one from the Crystallography Open Database"}, "ground_state": {"method": "r²SCAN+rVV10", "program": "dft", "energy_above_hull_meV_per_atom": 298, "band_gap_eV": 2.74, "magnetic_order": "none"}, "notes_on_the_results": {"notes": ["Spin–orbit coupling doesn't change the gap in r²SCAN on this structure, and so is taken not to change HSE06's.", "The remaining notes are on the crystal's structure and ground state.", "Its volume ends 6% smaller than in the measured structure from which it began. The calculation leaves out thermal and zero-point expansion."]}, "run_times": {"this_property": ["HSE06 single point with band energies (44 atoms, 18 k-points, bands at 8 k-points): 61 s on 32 vCPUs (Intel Xeon).", "r²SCAN single point, 2 runs (44 atoms): 17 s (18 k-points) and 24 s (60 k-points) on 16 vCPUs (Intel Xeon).", "r²SCAN single point with band energies, 3 runs (44 atoms, 18 k-points): from 26 s (bands at 47 k-points) to 32 s (bands at 38 k-points) on 16 vCPUs (Intel Xeon), summing to 88 s.", "r²SCAN+SOC single point with band energies (44 atoms, 18 k-points, with a search for the band edges over many further k-points): 3.5 min on 16 vCPUs (Intel Xeon).", "Together these used 2.1 vCPU-hours.", "Of these, the runs added for a study of the band edges with spin–orbit coupling (methods run: r²SCAN, r²SCAN+SOC) used 91 vCPU-minutes.", "A calculation may also rest on runs that weren't added for it."]}}